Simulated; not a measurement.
{"conductor": "MoP (WC type)", "space_group": "P-6m2 (187)", "shape": "a free-standing wire along [10-10]", "atoms_in_the_bare_cut's_repeat": "Mo10P10", "nominal_diameter_nm_at_r²SCAN's_lattice": 0.81, "series": ["The wires of MoP (WC type) along [10-10]", "Conductors' bare wires of about 0.8 nm in diameter"], "about": "The ballistic conductance counts the channels that are open along the current, with the atoms at rest. It's the most that this perfect periodic structure could pass, with ideal contacts, and isn't a resistivity: a real line conducts far less once it's longer than a mean free path, and roughness can scatter its surface's states most.", "method": "Plane-wave PAW DFT in VASP, in r²SCAN, PBEsol, RPBE and PBEsol+SOC, at 450 eV, with the datasets P and Mo_pv, about 11 Å of vacuum and no dipole correction. The structure is r²SCAN's, and in PBEsol and RPBE it's scaled evenly to that method's own bulk volume, without being relaxed again. PBEsol+SOC adds spin–orbit coupling to PBEsol's converged potential, without further self-consistency. The self-consistent run, which gives the work function, has a Gaussian smearing of 0.06 eV, and k-points that span 60 Å or more. In its fixed potential we took the bands and their slopes at 36 k-points in r²SCAN, on a mesh that is 3 times as fine near the Fermi level. Our own script then continued each level linearly across its cell of that mesh, found the chemical potential at 300 K, and averaged the number of open channels over the electrons' energies. The bulk's values are calculated likewise, along the same direction. The nominal diameter and cross-section are those of a cylinder that holds the conductor's atoms at the bulk's mean volume for an atom. The excess energy is at 0 K, over as much of the bulk crystal as its atoms make. 1 fΩ m² is 10⁻¹⁵ Ω m², and one quantum is 77.5 µS.", "structure_found_by": "Of the round cuts of about this diameter through the crystal, we took the one that breaks the fewest bonds for its girth and keeps near the formula, by a count of bonds and not by DFT. It keeps r²SCAN's bulk lattice along its axis, in the shortest repeat. PBEsol relaxed all its atoms, both as cut and from a shaken start with no symmetry. The shaken one ended 0.425 eV lower, and r²SCAN then relaxed that. Longer repeats and other packings weren't searched, so it needn't be the lowest form, and a real wire might reconstruct or break up. r²SCAN's relaxation has 0.1 eV of smearing, and k-points that span 40 Å or more. With those it also tried a start with parallel moments and one with mixed signs. No moment of 0.1 μB stayed that lowers the cell by 3 meV, so the final runs start with no spin. r²SCAN was also searched again with its final run's settings, from parallel and mixed moments, and the lowest settled state is taken if it's over 3 meV lower, in that method alone and with no further relaxation.", "tests": "Our sums gave free electrons' exact conductance within 1% in one, two and three dimensions, but they can miscount at a node or a small gap, usually upwards, unless the mesh there is very fine. Several metals' bulk conductances are within about 1% of those that a second code, our DFT code, gave by another method, and CoSi's and CuAl2's within 3%. A finer mesh moved most tested bulks' by at most about 1%. In six wires, of Cu, Ru, Mo, NiAl, CoSi and NbAs, a cutoff of 600 eV, 5 Å more vacuum or denser k-points in the self-consistent run moved r²SCAN's conductance by at most 1.3%, its excess energy by 0.2% and its work function by 0.09 eV (2%). Two other settings matter more. ", "lab_check": "The conductance hasn't been checked against measurements. The work functions missed our check, on 24 clean faces of ten elements, in films of 1.5 nm or more, against Derry, Kern and Worth's recommended values (as arXiv:1902.07811 quotes them). On average r²SCAN's were 0.28 eV (5.9%) off, PBEsol's 0.20 eV (4.2%) and RPBE's 0.41 eV (8.7%), mostly too low, where our mark was 5%. Their changes between faces were 38 to 43% off, against a mark of 35%, though about 89% had the right sign.", "doubts": ["Some of these results are doubtful; see the notes after them."], "results": {"r²SCAN": {"ballistic_conductance_along": {"[10-10]": {"in_quanta_of_2e2_over_h": 0.422, "per_area_of_the_cross_section_per_fOhm_m2": 0.0635, "the_bulk's_per_fOhm_m2": 0.593, "over_the_bulk's": 0.107, "quanta_with_the_chemical_potential_shifted_by_eV": {"-0.2": 1.8, "-0.1": 1.69, "+0.1": 0.905, "+0.2": 1.25}, "conductivity_over_the_bulk's_if_all_states_had_one_lifetime": 0.0191}}, "gap_eV": 0.08, "density_of_states_at_the_chemical_potential_per_eV_and_atom_of_the_conductor": 0.231, "the_bulk's_density_of_states": 0.369, "work_function_eV": 4.58, "excess_energy_eV_per_atom": 1.09, "excess_energy_per_nominal_surface_J_m2": 2.45, "another_state_of_the_spins": {"from": "larger starting moments", "the_cell's_energy_over_the_state_above_eV": 0.001, "moments_muB": {"least": -0.08, "most": 0.22, "sum": 0.07}}}, "PBEsol": {"lengths_scaled_by": 0.993, "ballistic_conductance_along": {"[10-10]": {"in_quanta_of_2e2_over_h": 0.546, "per_area_of_the_cross_section_per_fOhm_m2": 0.0834, "the_bulk's_per_fOhm_m2": 0.62, "over_the_bulk's": 0.135, "quanta_with_the_chemical_potential_shifted_by_eV": {"-0.2": 1.89, "-0.1": 1.39, "+0.1": 0.949, "+0.2": 1.48}, "conductivity_over_the_bulk's_if_all_states_had_one_lifetime": 0.0235}}, "gap_eV": 0.06, "density_of_states_at_the_chemical_potential_per_eV_and_atom_of_the_conductor": 0.341, "the_bulk's_density_of_states": 0.384, "work_function_eV": 4.58, "excess_energy_eV_per_atom": 1.18, "excess_energy_per_nominal_surface_J_m2": 2.69}, "RPBE": {"lengths_scaled_by": 1.0061, "ballistic_conductance_along": {"[10-10]": {"in_quanta_of_2e2_over_h": 0.59, "per_area_of_the_cross_section_per_fOhm_m2": 0.0878, "the_bulk's_per_fOhm_m2": 0.597, "over_the_bulk's": 0.147, "quanta_with_the_chemical_potential_shifted_by_eV": {"-0.2": 2.1, "-0.1": 1.44, "+0.1": 0.969, "+0.2": 1.56}, "conductivity_over_the_bulk's_if_all_states_had_one_lifetime": 0.0268}}, "gap_eV": 0.06, "density_of_states_at_the_chemical_potential_per_eV_and_atom_of_the_conductor": 0.342, "the_bulk's_density_of_states": 0.408, "work_function_eV": 4.45, "excess_energy_eV_per_atom": 0.935, "excess_energy_per_nominal_surface_J_m2": 2.08}, "PBEsol+SOC": {"lengths_scaled_by": 0.993, "ballistic_conductance_along": {"[10-10]": {"in_quanta_of_2e2_over_h": 0.534, "per_area_of_the_cross_section_per_fOhm_m2": 0.0816, "the_bulk's_per_fOhm_m2": 0.619, "over_the_bulk's": 0.132, "quanta_with_the_chemical_potential_shifted_by_eV": {"-0.2": 1.8, "-0.1": 1.43, "+0.1": 0.962, "+0.2": 1.52}, "conductivity_over_the_bulk's_if_all_states_had_one_lifetime": 0.0221}}, "gap_eV": 0.07, "density_of_states_at_the_chemical_potential_per_eV_and_atom_of_the_conductor": 0.341, "the_bulk's_density_of_states": 0.385}}, "agreement_on_the_conductance_per_area": {"[10-10]": {"range_across_methods_as_percent_of_their_mean": 31, "it_is": "below the bulk's in every method"}}, "inside_the_wire": {"about": "In r²SCAN. The shares of the conductance along [10-10] weigh each state by its projections on the atoms' spheres, which favour d orbitals.", "a_bond_joins_atoms_of_the_ideal_cut_within_A": 2.94, "percent_of_the_bulk's_bonds_lost": 32, "mean_change_in_a_bond's_length_percent": 0.9, "widest_distance_across_between_nuclei_A": 7.3, "percent_of_atoms_that_lost_a_bond": 80, "percent_of_the_conductance_on_those": 91}, "structure_in_r²SCAN": {"repeat_A": [[5.6048, 0.0, 0.0]], "currents'_directions": {"[10-10]": [1.0, 0.0, 0.0]}, "atoms_A": [["P", 3.849, 4.739, 7.859], ["Mo", 0.006, 3.062, 8.035], ["P", 1.143, 4.537, 9.663], ["Mo", 3.181, 3.22, 9.666], ["P", 0.809, 4.465, 6.255], ["Mo", 2.792, 2.921, 6.645], ["Mo", 0.222, 6.212, 8.123], ["Mo", 3.12, 6.321, 9.424], ["P", 3.839, 1.424, 8.147], ["Mo", 2.665, 5.949, 6.208], ["P", 1.161, 1.752, 9.823], ["P", 3.732, 5.036, 11.36], ["P", 0.76, 2.217, 5.604], ["Mo", -0.292, 3.202, 10.966], ["P", 3.609, 5.572, 4.07], ["Mo", -1.116, 3.665, 5.114], ["P", 3.992, 7.627, 7.31], ["Mo", 0.018, 6.309, 10.688], ["Mo", -0.33, 6.456, 5.607], ["P", 1.35, 7.922, 9.616]]}, "notes_on_the_results": {"doubts": ["An atom moved by 1.3 Å from the ideal cut, so this has partly rebuilt itself, and may no longer have the named faces or the crystal's packing.", "In r²SCAN, PBEsol, RPBE and PBEsol+SOC it has a gap, so only thermal carriers conduct, and their number is very unsure, as these functionals usually underestimate gaps. The work function is then counted from within that gap.", "In r²SCAN two starts ended in different states of the spins. "]}, "run_times": ["r²SCAN relaxation of a bulk crystal, in VASP, 2 runs (2 atoms): 23 to 80 s each on 16 vCPUs (AMD EPYC).", "r²SCAN bands of a bulk crystal, in VASP (2 atoms): 307 s on 16 vCPUs (AMD EPYC).", "PBEsol relaxation of a bulk crystal, in VASP, 2 runs (2 atoms): 12 to 25 s each on 16 vCPUs (AMD EPYC).", "PBEsol bands of a bulk crystal, in VASP (2 atoms): 85 s on 16 vCPUs (Intel Xeon).", "RPBE relaxation of a bulk crystal, in VASP, 2 runs (2 atoms): 9 to 28 s each on 16 vCPUs (AMD EPYC).", "RPBE bands of a bulk crystal, in VASP (2 atoms): 112 s on 16 vCPUs (AMD EPYC).", "PBEsol bands with spin–orbit coupling of a bulk crystal, in VASP (2 atoms): 344 s on 16 vCPUs (AMD EPYC).", "PBEsol relaxation of a wire, in VASP, which ended unfinished, 3 runs (20 atoms): 744 to 1,307 s each on 32 vCPUs (AMD EPYC, Intel Xeon).", "PBEsol relaxation of a wire, in VASP, 2 runs (20 atoms): 237 to 474 s each on 32 vCPUs (AMD EPYC).", "r²SCAN relaxation of a wire, in VASP (20 atoms): 1,858 s on 32 vCPUs (AMD EPYC).", "r²SCAN single point of a wire, in VASP, 4 runs (20 atoms): 528 to 1,263 s each on 32 vCPUs (AMD EPYC, Intel Xeon).", "r²SCAN bands of a wire, in VASP (20 atoms): 982 s on 32 vCPUs (Intel Xeon).", "r²SCAN single point of a bulk crystal, in VASP (2 atoms): 176 s on 16 vCPUs (Intel Xeon).", "PBEsol bands of a wire, in VASP (20 atoms): 591 s on 32 vCPUs (AMD EPYC).", "PBEsol single point of a bulk crystal, in VASP (2 atoms): 46 s on 16 vCPUs (AMD EPYC).", "RPBE bands of a wire, in VASP (20 atoms): 537 s on 32 vCPUs (AMD EPYC).", "RPBE single point of a bulk crystal, in VASP (2 atoms): 57 s on 16 vCPUs (AMD EPYC).", "PBEsol bands with spin–orbit coupling of a wire, in VASP (20 atoms): 2,428 s on 32 vCPUs (Intel Xeon)."]}